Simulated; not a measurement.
{"formula": "ZrMnGe", "space_group": "P4/nmm", "property": "magnetocrystalline anisotropy and orbital moments", "method": {"name": "r²SCAN with spin–orbit coupling, in the projected form, by second variation, summed by tetrahedra", "program": "dft", "known_error": "On 20 ferromagnetic metals in our tests, given their measured structures and orders, it had the measured easy direction for 16 and the anisotropy constant within a factor of two for 10, but another order can reverse its sign. r²SCAN has no unique form for spins that can tilt. On 60 random magnets with small cells, in the DFT code but with smearing, older PAW data and coarser k-meshes, the spin–orbit part in its multicollinear form, which we trust less, differed from the projected form's by a median of 21%, and had the other sign for 6. In the projected form, second variation came within 10% of self-consistent runs for 56 of the 58 of those that had both."}, "notes": ["The anisotropy is for 0 K, and includes the dipolar energy. We haven't tested the orbital moments against measurements.", "The remaining notes are on the crystal's structure and ground state.", "r²SCAN can give a metal moments that are too large, or that the real one lacks, and can choose the wrong order.", "r²SCAN's large moments on Mn made several metals' volumes over 5% too large in our tests."], "caution": "The crystal's structure or ground state is in some doubt; see the notes after the results.", "values": {"anisotropy_constant_MJ_per_m3": -0.26, "anisotropy_energy_meV_per_magnetic_atom": -0.085, "easy_plane_at_right_angles_to": "c", "direction_is_clear_of_the_k_point_error": true, "field_that_turns_it_out_of_the_plane_T": 0.83, "spin_magnetisation_T": 0.78, "orbital_moments_μB": {"spins along c": {"Zr": 0.001, "Mn": 0.009}, "spins along a": {"Zr": -0.012, "Mn": 0.011}}}, "structure": {"origin_choice": 2, "cell": {"a": 3.862, "c": 7.022}, "sites": [["Zr", "2c", 0.25, 0.25, 0.3475], ["Mn", "2a", 0.75, 0.25, 0], ["Ge", "2c", 0.25, 0.25, 0.7472]], "relaxed_in": "r²SCAN", "starting_structure": "a calculated one from the Open Quantum Materials Database"}, "ground_state": {"method": "r²SCAN", "program": "dft", "energy_above_hull_meV_per_atom": 43, "magnetic_order": "ferromagnetic"}, "notes_on_the_results": {"notes": ["Spin–orbit coupling is added to the collinear state by second variation. In r²SCAN the spin moments within atomic spheres are Zr −0.09, Mn 3.65, Ge −0.05 μB.", "The spins lie in the plane at right angles to c. Along c they cost 0.085 meV per magnetic atom more, so K = −0.260 MJ/m³, to within about 0.015 from the k-points and how they are summed.", "In meV per magnetic atom, the energy along a less that along c is made of +0.077 from spin–orbit coupling in second variation with smearing, −0.002 from removing the smearing and −0.160 from the dipolar fields between the atoms (without a sample's shape). Half the change in each element's spin–orbit energy is Zr +0.073, Mn +0.020, Ge −0.012. That splits what two elements cause together equally between them, and would add up to the first part if second order were exact.", "Orbital moments are means over a site's atoms, projected on orthogonalised (Löwdin) atomic orbitals, in second variation, and positive where parallel to the atom's spin.", "As a magnet it has no easy axis, and so no magnetic hardness.", "The dipolar part is summed over the spin density of the run without spin–orbit coupling. It leaves out each atom's field on itself, taking an atom to be all the points that lie nearest to it. With touching spheres as the atoms, it would be −0.158 meV per magnetic atom, in place of −0.160.", "In its projected form, r²SCAN sees the spin density only along the direction that is being tested, so a tilt of the spins away from that direction has no exchange field.", "The finest k-mesh has 3,456 points. The directions' energies are summed on it by tetrahedra, which have no smearing but converge more slowly with the k-mesh. The density, the spin and orbital moments and the elements' shares have a Gaussian smearing of 0.1 eV. The PAW data and the cutoff, of 528 eV, are the defaults of the DFT code.", "The remaining notes are on the crystal's structure and ground state.", "The crystal lies 43 meV per atom above another structure of this formula, one built by analogy with a form of HfMnGe, in space group P-62m.", "Another structure of this formula, one from the Materials Project in space group Pnma, lies 38 meV per atom below the crystal."]}, "run_times": {"this_property": ["r²SCAN single point (6 atoms, 432 k-points, spin-polarised): 17 s on 4 vCPUs (Intel Xeon).", "NumPy and SciPy, dipolar sum over the spin density: 4 s on 4 vCPUs (Intel Xeon).", "r²SCAN single point with force-theorem magnetic anisotropy, continued from the converged state (6 atoms, 432 k-points, 3,456-point k-mesh for the non-self-consistent bands, spin-polarised): 2.2 min on 4 vCPUs (Intel Xeon).", "Together these used 10 vCPU-minutes."]}}